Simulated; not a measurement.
{"formula": "Na2Ti3Cl8", "space_group": "C2/m", "property": "phonon spectrum", "method": {"name": "harmonic phonons by finite displacements in r²SCAN+U", "program": "The DFT code for the forces and phonopy 4.13 for the interpolation, with our own scripts for the force constants and sums", "known_error": "In our tests of r²SCAN on magnetic insulators, mostly with a U, the highest optical frequency at Γ, without any longitudinal shift, was typically 1% from the measured one and at worst 35% (17 crystals), and the entropy, which lacks the spins' part, up to 22% too low (4)."}, "notes": ["The force constants are from frozen waves at 6 distinct wavevectors, on a superlattice that is at least 14 Å across.", "The LO–TO splitting is from Born charges and ε∞ found by perturbation theory with PBEsol+U, on the crystal as relaxed in PBEsol+U, with a U of 4 eV on Ti, so the longitudinal modes and the highest frequency are less sure than the rest.", "The optical frequencies at Γ are without the shift of the longitudinal modes.", "The sums over the modes are given whether or not the crystal survives to each temperature, and leave out anharmonicity, thermal expansion and the spins' part.", "The forces are those of its calculated ferrimagnetic order at 0 K.", "An instability between the calculated wavevectors could be missed, as could a weak one to a uniform strain.", "The Debye temperature is that of a Debye spectrum with the same mean frequency, and can lie far from the usual one, which rests on the sound waves.", "The dispersion's lines are in the reciprocal axes of the conventional cell, and run from Γ up to the wave that doubles the primitive cell. A point with * is interpolated, which is least sure for the lowest branches, and can make a real mode imaginary. At ζ = 0 the longitudinal modes have their shift for that direction.", "Wavevectors q are in the reciprocal axes of the conventional cell.", "The remaining notes are on the crystal's structure and ground state.", "In our tests on five chlorides and bromides, the gap in r²SCAN with a U was up to 1.5 eV too narrow.", "r²SCAN+U can choose the wrong magnetic order, or give one to a crystal that really has none.", "With a U, an order of the d orbitals can distort a crystal far more than it really does."], "caution": "Some of these results are doubtful; see the notes after them.", "structure": {"cell": {"a": 12.965, "b": 7.516, "c": 7.844, "beta": 123.5}, "sites": [["Na", "4i", 0.3413, 0, 0.5264], ["Ti", "2a", 0, 0, 0], ["Ti", "4e", 0.25, 0.25, 0], ["Cl", "4i", 0.0959, 0, 0.786], ["Cl", "4i", 0.3994, 0, 0.2213], ["Cl", "8j", 0.1605, 0.2384, 0.2216]], "relaxed_in": "r²SCAN+U (U = 1.4 eV on Ti)", "starting_structure": "a measured one from the Crystallography Open Database"}, "values": {"has_imaginary_modes": false, "highest_frequency_cm-1": 308, "optical_frequencies_at_gamma_cm-1": [88, 91, 94, 104, 105, 107, 110, 119, 120, 139, 141, 143, 143, 154, 155, 158, 159, 166, 167, 176, 192, 196, 196, 198, 227, 228, 236, 236, 238, 242, 256, 260, 266, 268, 268, 278], "highest_longitudinal_frequency_at_gamma_cm-1": 308, "frequencies_at_zone_boundary_cm-1": {"q = (0, 0, 1/2)": [30, 30, 74, 76, 79, 85, 90, 92, 111, 117, 124, 130, 131, 138, 139, 139, 147, 162, 168, 169, 170, 171, 180, 190, 191, 193, 193, 224, 225, 235, 235, 236, 246, 255, 259, 278, 280, 281, 305], "q = (1/2, 1/2, 1/2)": [43, 58, 71, 79, 82, 85, 94, 104, 118, 118, 120, 122, 124, 134, 137, 138, 146, 156, 160, 172, 176, 180, 181, 185, 189, 194, 204, 225, 227, 228, 232, 248, 251, 252, 258, 262, 276, 284, 295], "q = (1, 0, 0)": [44, 58, 71, 77, 81, 84, 93, 103, 118, 118, 118, 122, 123, 136, 138, 140, 148, 157, 161, 172, 176, 179, 184, 184, 189, 195, 204, 225, 228, 228, 232, 244, 251, 252, 254, 263, 278, 283, 294], "q = (1/2, 1/2, 0)": [55, 56, 60, 63, 85, 88, 97, 105, 113, 114, 117, 118, 126, 138, 140, 150, 154, 155, 166, 167, 170, 173, 185, 189, 191, 193, 214, 220, 226, 232, 233, 245, 253, 253, 259, 262, 266, 282, 292], "q = (1, 0, 1/2)": [56, 56, 59, 62, 84, 88, 96, 106, 111, 112, 117, 120, 124, 138, 140, 149, 155, 155, 166, 168, 170, 178, 184, 188, 191, 194, 214, 220, 227, 232, 233, 247, 248, 254, 258, 258, 267, 280, 292]}, "dispersion_cm-1": {"(ζ, 0, 0)": {"ζ = 0": [0, 0, 0, 88, 91, 94, 104, 105, 107, 110, 120, 121, 139, 141, 143, 143, 155, 158, 159, 166, 167, 168, 176, 192, 196, 197, 198, 227, 227, 236, 236, 238, 242, 256, 264, 268, 268, 276, 307], "ζ = 1/2*": [25, 34, 58, 82, 85, 87, 96, 105, 111, 113, 119, 126, 126, 136, 143, 145, 154, 158, 166, 169, 171, 174, 176, 186, 191, 197, 206, 225, 225, 234, 234, 240, 241, 255, 266, 267, 273, 275, 302], "ζ = 1": [44, 58, 71, 77, 81, 84, 93, 103, 118, 118, 118, 122, 123, 136, 138, 140, 148, 157, 161, 172, 176, 179, 184, 184, 189, 195, 204, 225, 228, 228, 232, 244, 251, 252, 254, 263, 278, 283, 294]}, "(0, ζ, 0)": {"ζ = 0": [0, 0, 0, 88, 91, 94, 104, 105, 108, 110, 119, 121, 140, 141, 143, 143, 154, 158, 159, 164, 166, 167, 176, 192, 196, 196, 198, 227, 227, 236, 236, 238, 242, 260, 265, 266, 268, 278, 308], "ζ = 1/2*": [46, 50, 69, 78, 81, 88, 91, 110, 113, 115, 117, 118, 121, 139, 142, 147, 152, 159, 162, 167, 173, 177, 180, 185, 191, 196, 210, 223, 225, 231, 234, 242, 248, 257, 260, 263, 273, 275, 297], "ζ = 1": [44, 58, 71, 77, 81, 84, 93, 103, 118, 118, 118, 122, 123, 136, 138, 140, 148, 157, 161, 172, 176, 179, 184, 184, 189, 195, 204, 225, 228, 228, 232, 244, 251, 252, 254, 263, 278, 283, 294]}, "(0, 0, ζ)": {"ζ = 0": [0, 0, 0, 88, 91, 94, 104, 105, 107, 110, 119, 121, 139, 141, 143, 143, 155, 157, 159, 166, 167, 176, 178, 192, 196, 198, 206, 227, 227, 236, 236, 238, 242, 256, 260, 266, 268, 271, 303], "ζ = 1/4*": [20, 20, 52, 82, 84, 86, 96, 98, 112, 113, 118, 130, 133, 134, 143, 144, 161, 163, 163, 165, 167, 168, 181, 187, 194, 196, 201, 225, 226, 235, 235, 237, 244, 256, 260, 273, 275, 276, 304], "ζ = 1/2": [30, 30, 74, 76, 79, 85, 90, 92, 111, 117, 124, 130, 131, 138, 139, 139, 147, 162, 168, 169, 170, 171, 180, 190, 191, 193, 193, 224, 225, 235, 235, 236, 246, 255, 259, 278, 280, 281, 305]}}, "density_of_states": {"bin_width_cm-1": 20, "percent_of_modes": [0, 1, 4, 6, 7, 10, 9, 9, 11, 10, 2, 12, 7, 8, 3, 0]}, "mean_frequency_cm-1": 169, "mean_frequency_by_element_cm-1": {"Na": 140, "Ti": 191, "Cl": 168}, "debye_temperature_of_the_mean_frequency_K": 324, "widest_gap_cm-1": 0, "zero_point_energy_meV_per_atom": 31.4, "vibrational_free_energy_meV_per_atom": {"50 K": 31, "100 K": 27, "200 K": 8, "298 K": -21, "600 K": -155, "1000 K": -392}, "vibrational_entropy_J_per_K_mol_atoms": {"50 K": 3.4, "100 K": 11.1, "200 K": 24.4, "298 K": 33.4, "600 K": 50.3, "1000 K": 62.9}, "isochoric_heat_capacity_J_per_K_mol_atoms": {"50 K": 6.9, "100 K": 15.6, "200 K": 21.8, "298 K": 23.4, "600 K": 24.6, "1000 K": 24.8}, "isochoric_specific_heat_at_298_K_J_per_g_K": 0.643, "mean_on_site_force_constant_N_per_m": {"Na": 28, "Ti": 123, "Cl": 68}, "rms_displacement_along_one_axis_at_298_K_Å": {"Na": 0.161, "Ti": 0.124, "Cl": 0.136}, "rms_displacement_along_one_axis_at_0_K_Å": {"Na": 0.077, "Ti": 0.051, "Cl": 0.06}, "rms_displacement_by_axis_at_298_K_Å": {"Na": {"a": 0.166, "b": 0.167, "c": 0.156}, "Ti": {"a": 0.122, "b": 0.123, "c": 0.126}, "Cl": {"a": 0.135, "b": 0.137, "c": 0.136}}}, "ground_state": {"method": "r²SCAN+U", "program": "dft", "energy_above_hull_meV_per_atom": 3, "magnetic_order": "ferrimagnetic", "kind_of_order_is_decided_in_this_method": false}, "notes_on_the_results": {"notes": ["The zone's boundary is listed only where a wave doubles the cell. The softest mode there has 63% of its kinetic energy on Cl and 37% on Ti, and moves the atoms mostly along a.", "The spectrum has no gap wider than 6 cm⁻¹.", "Its d or f orbitals are ordered, and how its modes split depends on which of their states the search found.", "The remaining notes are on the crystal's structure and ground state.", "The crystal's structure is within 0.1 Å of space group R-3m.", "The crystal's relaxation began in space group R-3m with 13 atoms in the primitive cell, and didn't keep that symmetry.", "The magnetic order is undecided, since the lowest states are too close to rank with confidence."]}, "run_times": {"this_property": ["r²SCAN+U single point, 109 runs (spin-polarised): from 16 s (13 atoms, 96 k-points) to 2.7 min (26 atoms, 48 k-points) on 16 vCPUs, summing to 2.2 h.", "PBEsol+U single point, 4 runs (13 atoms, spin-polarised): from 6 s (16 k-points, light settings) to 15 s (3×3×3 k-mesh) on 4 vCPUs (AMD EPYC), summing to 40 s.", "PBEsol+U single point (13 atoms, 5×5×5 k-mesh, spin-polarised): 16 s on 16 vCPUs (AMD EPYC).", "PBEsol+U search for the lowest filling of the orbitals, 2 runs (13 atoms, 2×2×2 k-mesh, spin-polarised, light settings): 8 to 43 s each on 4 vCPUs (AMD EPYC).", "PBEsol+U relaxation (13 atoms, 3×3×3 k-mesh, spin-polarised, 4 steps): 19 s on 16 vCPUs (AMD EPYC).", "PBEsol+U single point with band energies, 2 runs (13 atoms, 5×5×5 k-mesh, spin-polarised): 10 s (bands at 10 k-points) and 17 s (bands at 86 k-points) on 16 vCPUs (AMD EPYC).", "PBEsol+U DFPT permittivity and Born charges with their ground state (13 atoms, 3×3×3 k-mesh, further k-points of its own for the field's response, spin-polarised): 64 s on 16 vCPUs (AMD EPYC).", "phonopy, phonon spectrum and thermal properties from given force constants (13 atoms): 8 s on 4 vCPUs (Intel Xeon).", "phonopy, phonon density of states from given force constants (13 atoms): 3 s on 4 vCPUs (Intel Xeon).", "phonopy, phonon dispersion from given force constants (13 atoms): 2 s on 4 vCPUs (Intel Xeon).", "Together these used 36 vCPU-hours."]}}